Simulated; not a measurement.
{"material": "amorphous Ga₄₆Sn₄₄Zn₁₀ oxide", "nominal_atomic_percent": {"Ga": 17.23, "O": 62.55, "Sn": 16.48, "Zn": 3.75}, "how_its_cells_were_made": "The learned potential PET-MAD-S 1.6 cooled 6 melts of about 103 atoms (starting temperature 3200 to 3900 K) at 71 to 85 K/ps, with its pressure corrected to DFT's, to 45% of their starting temperature, and then to 300 K in a few ps. VASP, in r²SCAN+rVV10 without spin, then relaxed each glass's atoms and volume at 0 K. Springs kept the hot anions from pairing. So fast a quench leaves more disorder than a real glass has, and the composition may really crystallise or unmix.", "cell": "Number 4 of 6. One cell's values scatter about the glass's.", "atoms_in_the_cell": {"Ga": 18, "O": 65, "Sn": 17, "Zn": 4}, "structure": {"method": "A learned potential's quench, last relaxed in r²SCAN+rVV10 by our DFT code.", "cubic_cell_side_angstrom": 10.875, "positions_angstrom": {"Ga": [[8.47, 1.14, 8.16], [8.89, 9.3, 3.41], [7.55, 6.7, 5.63], [6.46, 3.53, 6.92], [9.52, 1.55, 10.75], [5.16, 5.58, 8.45], [10.23, 5.88, 6.18], [1.66, 1.86, 10.85], [0.86, 0.75, 5.87], [5.62, 5.34, 2.78], [6.26, 8.29, 8.1], [8.28, 5.83, 8.55], [8.52, 4.27, 3.6], [2.41, 4.48, 10.0], [0.44, 3.21, 4.65], [7.44, 3.49, 0.91], [8.79, 9.03, 9.68], [6.73, 0.32, 0.18]], "O": [[10.37, 8.93, 8.4], [3.12, 5.86, 4.72], [6.78, 1.08, 9.25], [4.38, 1.35, 7.81], [9.94, 4.95, 7.88], [0.92, 1.38, 9.14], [6.1, 10.57, 1.89], [4.8, 9.41, 8.43], [4.12, 4.13, 2.69], [10.65, 9.49, 2.81], [0.32, 9.91, 5.59], [7.29, 9.44, 10.81], [6.84, 3.9, 2.75], [8.28, 8.11, 2.11], [6.38, 6.76, 9.04], [2.3, 9.84, 3.17], [9.41, 2.94, 4.41], [5.42, 0.05, 5.79], [4.11, 6.61, 2.44], [8.47, 8.48, 4.98], [1.38, 7.19, 3.0], [4.1, 6.0, 6.99], [7.85, 4.74, 10.42], [3.83, 5.72, 9.78], [0.89, 4.11, 3.0], [2.63, 0.33, 6.05], [10.45, 9.24, 0.08], [2.22, 5.38, 0.87], [2.21, 8.16, 0.22], [4.71, 0.48, 10.72], [5.57, 8.66, 3.58], [9.29, 0.2, 6.73], [2.01, 4.18, 8.15], [0.79, 4.79, 5.68], [8.88, 5.65, 4.76], [0.59, 1.35, 4.1], [9.33, 0.09, 9.61], [6.12, 7.84, 6.3], [8.0, 0.04, 3.88], [1.93, 10.78, 0.19], [7.45, 2.01, 6.77], [6.47, 6.44, 1.38], [4.78, 1.36, 3.69], [3.23, 2.84, 10.38], [8.81, 7.06, 7.06], [0.71, 3.68, 10.4], [3.16, 8.47, 5.57], [4.77, 8.45, 0.29], [6.08, 6.05, 4.43], [8.77, 7.16, 9.87], [2.45, 1.83, 1.82], [10.45, 6.41, 1.05], [9.28, 2.55, 9.16], [2.51, 2.95, 5.22], [2.26, 9.63, 8.69], [7.68, 9.43, 8.05], [7.98, 1.68, 0.83], [0.16, 2.31, 6.55], [5.64, 2.81, 0.56], [9.04, 4.43, 1.79], [0.04, 1.47, 1.06], [7.15, 5.2, 7.05], [4.92, 3.47, 5.93], [5.62, 3.8, 8.63], [0.18, 7.5, 5.78]], "Sn": [[8.47, 6.27, 0.77], [9.58, 8.99, 6.59], [6.01, 10.6, 3.92], [0.53, 10.27, 9.47], [3.64, 6.83, 0.54], [4.94, 2.17, 9.52], [4.34, 2.31, 1.99], [1.41, 8.57, 4.54], [2.43, 5.34, 2.94], [0.12, 3.26, 8.33], [4.06, 1.68, 5.75], [2.78, 4.61, 6.29], [0.53, 8.09, 1.37], [1.12, 0.37, 2.47], [4.62, 7.21, 5.15], [3.56, 9.78, 10.2], [6.35, 8.53, 1.6]], "Zn": [[6.0, 0.07, 7.66], [3.33, 9.72, 7.07], [0.08, 4.47, 1.24], [8.7, 1.37, 5.25]]}}, "density": {"method": "The volume that VASP's r²SCAN+rVV10 gave after the learned potential's quench.", "known_error": "It was 4% from the measured density (root mean square) in 45 oxide glasses and dense films.", "g_per_cm3": 5.91}, "thermal_conductivity": {"method": "Calculated by the harmonic theory of Allen and Feldman, in r²SCAN+rVV10 without spin, by our plane-wave PAW DFT code. That relaxed the cell's atoms again at its volume, to 0.003 eV/Å, and found its force constants by perturbation theory, at 500 eV and Γ. They were interpolated to 4×4×4 wavevectors, with the long-ranged forces of the Born charges. A mode's diffusivity sums its couplings to the others by the heat flux, and we gave that sum's delta function a Gaussian's standard deviation of 1 meV, which is four spacings of the lower half of the modes. The modes have Bose–Einstein statistics, and the structure is frozen at every temperature. Anharmonicity, the long free paths of sound waves, any electrons' heat and a film's interfaces are left out.", "known_error": "It usually reads low, and it failed its check on films. For about 55 bulk oxide glasses at room temperature, it gave a median 0.8 of the measured value, and 0.65 to 1.1 for eight in ten. About a quarter of those were measured as diffusivities, which we multiplied by our own heat capacities. For 19 oxide and nitride films the median was 0.8 too, but that range was 0.5 to 1.6, and it predicted the changes between one laboratory's films no better than assuming none. In–Zn and In–Ga–Zn oxides read 0.45 to 0.75, and no oxide of Hf or Zr could be checked. Other temperatures are nearly unchecked, and the cold values can be much lower still, as Si₃N₄'s was at 100 K.", "at_300_k_w_per_m_k": 0.857, "along_x_y_and_z_at_300_k_w_per_m_k": [0.927, 0.857, 0.788], "by_temperature_w_per_m_k": {"100 K": 0.463, "150 K": 0.621, "200 K": 0.729, "250 K": 0.804, "300 K": 0.857, "400 K": 0.923, "500 K": 0.959, "600 K": 0.981}}, "dielectric_response": {"method": "Perturbation theory in r²SCAN+rVV10 by our DFT code, on a shifted 2×2×2 mesh, with the ions' part from the harmonic modes at Γ. One soft mode can dominate that part in a cell.", "known_error": "These weren't themselves checked against measurements. In 356 oxide cells both constants were a median 2% above those of a method in VASP, whose static constant erred by about 25% against measured oxides. That one was 1.6 to 1.8 times too high for five of nine films with much La or Zr, and only 0.4 to 0.6 of the four highest measured constants, those of Nb₂O₅, SrTa₂O₆, LaLuO₃ and a bismuth borate.", "electronic_dielectric_constant": 3.98, "static_dielectric_constant": 13.3, "mean_born_charges_e": {"Ga": 3.07, "O": -2.04, "Sn": 4.03, "Zn": 2.26}}, "run_times": ["r²SCAN+rVV10 relaxation, perturbation theory with a field and Allen–Feldman sums in our DFT code (104 atoms): 930 s on 16 vCPUs (AMD EPYC)."]}